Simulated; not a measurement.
{"step": "CH3C(O)O* → CH2C(O)O* + H*", "face": "Rh(111)", "about": "Part of a network of reactions for the thermal atomic layer deposition of Rh on itself. The slab was cut from the crystal at rev-vdW-DF2's lattice (a = 3.811 Å), and is 6.6 Å thick, with its lowest 50% of atoms held. In rev-vdW-DF2's tests of this slab with Cl, CO and an adatom, a finer k-mesh than the energies' moved an energy of adsorption by up to 0.01 eV (0.6%), a wider cell (where the site was the same) by 0.04 eV (2.1%), and more held layers by 0.06 eV (3.0%), where the percentages are of those energies' mean size. The clean slab has no moment in rev-vdW-DF2, but r²SCAN+rVV10 has a magnetic state that is 3 meV an atom lower, which isn't used.", "method": "Plane-wave PAW DFT in our DFT code. rev-vdW-DF2 made the structures and vibrations, from starts that learned potentials proposed, and r²SCAN+rVV10, optB88-vdW and RPBE are single points on those structures. optB88-vdW is close kin to rev-vdW-DF2, so their agreement shows little, and RPBE has no dispersion, so it binds large fragments too weakly. A star marks what is adsorbed. Each fragment is alone in its cell on a clean face, where a film that grows is crowded and rough. Energies are electronic, with no zero-point energy unless they say so. The slab is Rh64, with its lowest 32 atoms held, in a cell of 1.01 nm² by 25 Å, with a dipole correction. Its k-mesh is 2×2 shifted for structures and 3×3 shifted for energies, which are extrapolated from a Gaussian smearing of 0.2 eV. Each energy had a search for lower electronic states. rev-vdW-DF2's also tested for a magnet, and the other methods have spin only where it found one. Wavenumbers are with the slab held still, so by the reduced mass the stretch of a bond to one of its atoms is too low, by up to about half where that atom is much the lighter. Reactants and products are each at their lowest found, and apart, from runs that aren't among those timed here. Atoms count as bonded within 1.22 times the sum of their covalent radii plus 0.1 Å, and hollows of different stacking aren't told apart.", "search": "The learned potential PET-MAD began 18 scans and 40 guesses with the bonds half made, and refined the lowest, which it also tried at 24 other places. Another learned potential climbed from 32 copies of the lowest tops. DFT tried 2 of the lowest paths, and a lower one may exist. Moves between sites and conformers are taken to be faster than the step. One calculator jumped between all these structures, which is the likely cause of any warning on its trajectory's energy.", "known_errors": ["Against 15 barriers of small molecules on Ru, Rh, Ir and NiAl, derived from measurements (three are those of functionals that match molecular beams, one of them RPBE), the mean absolute error was 0.41 eV (46% of the mean size) in rev-vdW-DF2, 0.50 (55%) in r²SCAN+rVV10, 0.35 (39%) in optB88-vdW and 0.16 (18%) in RPBE. On average rev-vdW-DF2 put the 7 from the gas 0.56 eV (77%) too low, the 5 splittings on the surface 0.29 eV (31%) too low and the 3 recombinations 0.28 eV (22%) too high. In rev-vdW-DF2, 29 differences between them of over 0.2 eV (0.87 on average) were 58% off, and 86% had the right sign. So rev-vdW-DF2 missed our pass mark (0.2 eV and 25%, with differences under 50% off and 85% right in sign). RPBE met it. Trends between faces are barely tested. No measured case had a halogen, a precursor or a large ligand, or was on Mo or a silicide.", "A random 162 steps were searched again on PET-MAD alone, about three times as hard and from another seed. In rev-vdW-DF2 its top was over 0.1 eV lower (about 14% of a typical barrier) in 24, and that much higher in 11. Only 10 of the lower ones were converged saddles that lead to the products, and those were at most 0.5 eV lower.", "As a test of the program alone, VASP made r²SCAN+rVV10 single points on the same structures for 1099 steps of smaller fragments without spin. Its barriers differed from our DFT code's by a mean 0.004 eV (0.6% of their mean size), and by at most 0.03."], "outcome": "The top is a saddle that was converged on DFT's forces, with a negative curvature along its mode. DFT relaxations from its two sides gave the structures before and after it. Those could stop at 0.05 eV/Å, so either may be a shelf and no true minimum.", "top_above_the_reactants_eV": {"rev-vdW-DF2": 1.02, "r²SCAN+rVV10": 0.94, "optB88-vdW": 1.15, "RPBE": 1.43, "range": "0.49 eV, 43% of their mean size (0.21 eV without RPBE)"}, "reaction_energy_eV": {"rev-vdW-DF2": 0.37, "r²SCAN+rVV10": 0.23, "optB88-vdW": 0.48, "RPBE": 0.8, "range": "0.57 eV, 121% of their mean size (0.25 eV without RPBE)", "signs": "agree"}, "rates": {"about": "By transition-state theory, at kT/h over the highest in free energy of the top and the two sides, with no tunnelling, diffusion or count of equivalent paths. Where two fragments meet, a constant is per site, and is to be multiplied by both coverages. The adsorbate's atoms vibrate harmonically on a rigid slab, with imaginary modes and those under 50 cm⁻¹ raised to that, which understates the entropy of what is loosely bound.", "°C": [200, 300, 400], "forward": {"rev-vdW-DF2_zero_point_change_to_the_top_eV": -0.18, "rev-vdW-DF2_prefactor_over_the_top_at_300_°C_per_s": "1.4e+12", "log10_rate_constant_per_s": {"rev-vdW-DF2": [3.1, 4.8, 5.9], "r²SCAN+rVV10": [4.1, 5.5, 6.6], "optB88-vdW": [1.9, 3.7, 5.0], "RPBE": [-1.2, 1.2, 2.9], "range": [5.3, 4.3, 3.7], "range_without_RPBE": [2.2, 1.8, 1.6]}}, "backward": {"rev-vdW-DF2_zero_point_change_to_the_top_eV": -0.03, "rev-vdW-DF2_prefactor_over_the_top_at_300_°C_per_s": "3.4e+13", "log10_rate_constant_per_s": {"rev-vdW-DF2": [6.8, 8.0, 8.9], "r²SCAN+rVV10": [6.3, 7.6, 8.5], "optB88-vdW": [6.6, 7.9, 8.8], "RPBE": [7.1, 8.3, 9.1], "range": [0.8, 0.7, 0.6], "range_without_RPBE": [0.5, 0.4, 0.4]}}}, "in_rev-vdW-DF2": {"apart": {"CH3C(O)O*": "O to 1 Rh (×2)", "CH2C(O)O*": "C to 1 Rh; O to 1 Rh (×2)", "H*": "H to 3 Rh"}, "along_the_path": {"before": {"eV_against_the_top_on_the_structures_mesh": -1.0, "parting_C1–H4_Å": 1.1, "bonded": "O to 1 Rh (×2)"}, "top": {"eV_against_the_top_on_the_structures_mesh": 0.0, "parting_C1–H4_Å": 1.48, "bonded": "C to 1 Rh (×2); H to 1 Rh; O to 1 Rh (×2)"}, "after": {"eV_against_the_top_on_the_structures_mesh": -0.53, "parting_C1–H4_Å": 2.4, "bonded": "C to 1 Rh; H to 3 Rh; O to 1 Rh (×2)"}}, "at_the_top": {"bonds_to_the_slab_Å": {"C1–Rh(s)": [2.28], "H4–Rh(s)": [1.67], "C5–Rh(s)": [2.44], "O6–Rh(s)": [2.06], "O7–Rh(s)": [2.05]}, "own_bonds_Å": {"C1–H2": 1.09, "C1–H3": 1.09, "C1–C5": 1.47, "C5–O6": 1.31, "C5–O7": 1.31}, "bader_charge_e": -0.64, "bader_charges_e": {"C1": -0.1, "H2": 0.07, "H3": 0.07, "H4": 0.02, "C5": 1.36, "O6": -1.04, "O7": -1.04}, "work_function_eV": {"clean": 5.43, "with_it": 5.24}, "d_band_centre_of_the_bonded_atoms_when_clean_eV": -1.77, "largest_move_of_a_slab_atom_Å": 0.15, "wavenumbers_cm-1": "859i 89 91 107 133 317 331 387 453 573 668 875 889 1054 1078 1232 1278 1398 1694 3004 3091", "structure_Å": "C1 0.00 0.00 2.43; H2 0.92 0.35 2.91; H3 -0.92 0.35 2.91; H4 0.00 1.08 1.42; C5 0.00 -1.44 2.12; O6 1.14 -2.08 2.07; O7 -1.14 -2.08 2.06; Rh(s) 0.01 -0.01 0.15; Rh(s) 1.40 -2.39 0.05; Rh(s) -1.39 -2.38 0.04"}}, "run_times": ["a search for a fragment's poses with the learned potential PET-MAD (71 atoms): 296 s on 16 vCPUs (AMD EPYC).", "a search for a step's saddles with the learned potential PET-MAD (71 atoms): 465 s on 16 vCPUs (AMD EPYC).", "rev-vdW-DF2 search for a saddle and its ends in our DFT code, with the learned potential PET-MAD choosing the steps (71 atoms): 468 s on 16 vCPUs (AMD EPYC).", "rev-vdW-DF2 relaxation of a slab in our DFT code (64 atoms): 27 s on 16 vCPUs (AMD EPYC).", "rev-vdW-DF2 single point on a slab in our DFT code, with a search for lower electronic states, 3 runs (64 to 71 atoms): 18 to 261 s each on 16 vCPUs (AMD EPYC).", "r²SCAN+rVV10 single point on a slab in our DFT code, with a search for lower electronic states, 2 runs (64 to 71 atoms): 101 to 129 s each on 16 vCPUs (AMD EPYC).", "optB88-vdW single point on a slab in our DFT code, with a search for lower electronic states, 2 runs (64 to 71 atoms): 40 to 62 s each on 16 vCPUs (AMD EPYC).", "RPBE single point on a slab in our DFT code, with a search for lower electronic states, 2 runs (64 to 71 atoms): 29 to 37 s each on 16 vCPUs (AMD EPYC).", "searches for saddles and their ends with a learned potential, and not DFT (71 atoms): 27 s on one shared H100.", "rev-vdW-DF2 force constants of an adsorbate by finite differences in our DFT code, 2 runs (71 atoms): 240 to 268 s each on 16 vCPUs (AMD EPYC)."]}